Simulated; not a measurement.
{"formula": "CaCuSb", "space_group": "P6_3/mmc", "property": "point defect", "of": {"defect": "V on Cu's site"}, "method": {"name": "r²SCAN supercell at one k-point, searched from several starting structures in PBEsol, corrected for its size, and set against HSE06's band edges", "program": "VASP 6.6.1, with our DFT code for the band edges and the permittivity, and pydefect 0.10.1 for the correction", "known_error": "Twenty-nine levels of Ti to Cu, nearly all in tetrahedral semiconductors, were 0.2 eV from measured ones on average, but both in gaps of over 3.5 eV were 0.8 too high; formation energies were 0.5 eV off for Schottky and Frenkel pairs, nearly all in halides, and a like calculation of neutral oxygen vacancies was 0.8 eV off; those tests had no host whose gap r²SCAN closes."}, "notes": ["Charges from +4 to −4 were calculated, in a supercell of 48 atoms whose images lie 11.3 Å apart. There, at one mean-value k-point, away from Γ, VASP relaxed 49 defect structures with PBEsol, and then, with r²SCAN, the best at each charge that the defect held. A relaxation stops, often at its first step in the second functional, once it is predicted to gain under 4 meV more in the first or 8 meV in the second, and that gain is counted. One that runs out of steps may have up to 50 meV left. The size correction (after Kumagai and Oba) uses a static permittivity of 18 to 24 by axis, from our DFT code's perturbation theory with r²SCAN. That functional gives this crystal next to no gap, so the permittivity is a rough one, from a coarse k-mesh that avoids the points of high symmetry, and with the response to a field in HSE06.", "Where V has a partly filled d or f shell, its levels are less sure, since r²SCAN misplaces such a shell."], "caution": "Some of these results are doubtful; see the notes after them.", "structure": {"cell": {"a": 4.432, "c": 8.241}, "sites": [["Ca", "2a", 0, 0, 0], ["Cu", "2c", "1/3", "2/3", 0.25], ["Sb", "2d", "1/3", "2/3", 0.75]], "relaxed_in": "r²SCAN", "starting_structure": "a measured one from the Crystallography Open Database"}, "values": {"host_band_gap_eV": 0.29, "stable_charges": [0, -1], "transition_levels": [{"charges": "0/-1", "above_valence_band_eV": 0.03, "below_conduction_band_eV": 0.26}], "formation_energy_with_fermi_level_at_valence_band_top_eV": {"+1": 2.25, "0": 1.61, "-1": 1.65}, "formation_energy_with_fermi_level_in_mid_gap_eV": 1.5, "growth_for_these_energies": {"favours_the_defect": "most", "chemical_potentials_from_elements_at_0_K_eV": {"V": -0.04, "Cu": 0.0}, "in_equilibrium_with": ["elemental Cu", "solid Ca₁₆Sb₁₁ from Alexandria", "solid V₃Sb from the Materials Project"]}, "unpaired_electrons": {"0": 4, "-1": 5}}, "ground_state": {"method": "r²SCAN", "program": "our DFT code", "energy_above_hull_meV_per_atom": 0, "magnetic_order": "none"}, "notes_on_the_results": {"notes": ["Aligned by the mean electrostatic potential, HSE06's valence-band top lies 0.22 eV below r²SCAN's, and its conduction-band bottom 0.09 eV above r²SCAN's, whose bands overlap by 0.01 eV with the supercell's settings. Since its bands meet or nearly do, r²SCAN's edges needn't be the same states as HSE06's, so whatever rests on them is rough. Spin–orbit coupling is left out, and may narrow that gap by up to a few tenths of an eV. Unless it is said below, a deep level stays put while those edges move, so its depth changes by that edge's shift.", "At a charge of 0, with four unpaired electrons and 89% of the atoms' spin on one V, it has 3 Sb at 2.66 to 2.70 Å, where Cu had 3 Sb at 2.56 Å. At a charge of −1, with five unpaired electrons and 84% of the atoms' spin on one V, it has 3 Sb at 2.69 Å and 5 Ca at 3.23 to 3.28 Å, where Cu had 3 Sb at 2.56 Å and 5 Ca at 3.29 Å.", "These numbers aren't settled, and are only for information. With the Fermi level at the valence-band top, the formation energy came out at 5.11 eV at a charge of +4.", "With the Fermi level at the valence-band top, the formation energy is 3.18 eV at a charge of +2 and 4.07 eV at −2. By these runs those charges are never stable, and in a larger cell the defect may not keep them.", "At a charge of +1, where it isn't stable, the last carriers may be the band's own, which only so small a cell holds near the defect. Only the nearest neighbours are listed, so longer bonds may be left out.", "The remaining notes are on the crystal's structure and ground state.", "The ground state's bands, in r²SCAN, touch or overlap only slightly, and that functional can close a real gap.", "Spin–orbit coupling takes the ground state's density of states at the Fermi level from 0.02 to 0.06 per eV per atom."]}, "run_times": {"this_property": ["Our DFT code, r²SCAN single point (6 atoms, 75 k-points): 5 s on 4 vCPUs (AMD EPYC).", "Our DFT code, HSE06 single point with band energies (6 atoms, 144 k-points, bands at 1 k-point): 30 s on 16 vCPUs (AMD EPYC).", "Our DFT code, r²SCAN single point with band energies (6 atoms, 196 k-points, bands at 4 k-points): 7 s on 4 vCPUs (AMD EPYC).", "Our DFT code, r²SCAN DFPT permittivity and Born charges with their ground state, stopped by an error (6 atoms, 75 k-points): 73 s on 16 vCPUs (AMD EPYC).", "Our DFT code, HSE06 DFPT permittivity and Born charges with their ground state (6 atoms, 75 k-points): 12 min on 16 vCPUs (AMD EPYC).", "Our DFT code, r²SCAN DFPT Γ-point phonons with their ground state (6 atoms, 75 k-points): 8.6 min on 4 vCPUs (AMD EPYC).", "pydefect, finite-size charge corrections, 49 runs: 2 to 4 s each on 4 vCPUs, summing to 1.9 min.", "Its runs, timed or not, include those on the perfect crystal, and any on an element, but not those behind its hull of competing phases."]}}